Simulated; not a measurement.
{"formula": "LuV6Sn6", "space_group": "P6/mmm", "property": "phonon-limited electrical resistivity", "method": {"name": "An attempt at harmonic phonons and their coupling to the electrons by linear response in r²SCAN, without spin–orbit coupling", "program": "dft", "known_error": "In our tests, several metals that have been made had an imaginary phonon in PBEsol, and of the 48 that didn't, three had one in r²SCAN."}, "values": {"resistivity_300K_microohm_cm": null}, "structure": {"cell": {"a": 5.455, "c": 9.202}, "sites": [["Lu", "1a", 0, 0, 0], ["V", "6i", 0.5, 0, 0.248], ["Sn", "2c", "1/3", "2/3", 0], ["Sn", "2d", "1/3", "2/3", 0.5], ["Sn", "2e", 0, 0, 0.3267]], "relaxed_in": "r²SCAN", "starting_structure": "a calculated one from the Open Quantum Materials Database"}, "ground_state": {"method": "r²SCAN", "program": "dft", "energy_above_hull_meV_per_atom": 0, "magnetic_order": "none"}, "notes_on_the_results": {"notes": ["No value is given. In r²SCAN it has an imaginary harmonic phonon, of 2.2i meV at q = (0.33, 0.33, 0.5) in the reciprocal axes of the cell that is given. The crystal may distort, or be held by its atoms' own motion, or the functional may be wrong. A mode this small can also come from too few k-points. In that phonon, Sn has 63% of the atoms' mean square displacement and Lu 37%. That displacement is 99% along c. Of the mean square motion between Sn and its nearest neighbours (V and Lu), 6% is along the bonds and the rest across them."]}, "run_times": {"this_property": ["r²SCAN single point, 2 runs (13 atoms): 9 s (75 k-points) and 39 s (486 k-points) on 4 vCPUs (Intel Xeon).", "r²SCAN relaxation (13 atoms, 196 k-points, 2 steps): 7 s on 16 vCPUs (AMD EPYC).", "r²SCAN DFPT electron–phonon coupling with its ground state, Boltzmann resistivity and Eliashberg equations, completed despite an imaginary phonon (13 atoms, 144 k-points, 18-point q-mesh, 3,888-point fine k- and q-mesh): 28 min on 60 vCPUs (Intel Xeon).", "Together these used 28 vCPU-hours."]}}